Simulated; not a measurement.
{"formula": "Nb4FeSi3", "space_group": "I4/mcm", "property": "Bader charges", "method": {"name": "r²SCAN, with Bader's analysis of the density", "program": "our DFT code", "known_error": "In our tests on over 100 crystals, our DFT code's and VASP's mean charges of an element differed by 0.01 e in the median, and by about 0.3 e at most, in perchlorates, where our DFT code's match a calculation with all the electrons."}, "notes": ["A Bader charge is not an oxidation state: in a salt it's usually smaller, and in an alloy it also counts how the atoms share the space.", "Our own script averages the atoms' charges, and gives any maximum of the density on a bond between two like atoms of a non-metal or metalloid to those atoms.", "Electrons between the atoms, as in an electride, count as an atom's unless the density has a maximum there.", "The remaining notes are on the crystal's structure and ground state.", "r²SCAN puts the magnetic metals Cr, Fe and Co too low in energy beside many of their compounds, so one that has been made can seem unstable, most of all where that element is among its competing phases.", "r²SCAN can give a metal moments that are too large, or that the real one lacks, and can choose the wrong order."], "structure": {"cell": {"a": 9.922, "c": 4.906}, "sites": [["Nb", "16k", 0.083, 0.2174, 0], ["Fe", "4b", 0, 0.5, 0.25], ["Si", "4a", 0, 0, 0.25], ["Si", "8h", 0.1518, 0.6518, 0]], "relaxed_in": "r²SCAN", "starting_structure": "a calculated one from the Alexandria database"}, "values": {"mean_charges_e": {"Nb": 0.81, "Fe": 0.09, "Si": -1.11}, "mean_basin_volumes_Å3": {"Nb": 14.6, "Fe": 12.4, "Si": 16.7}}, "ground_state": {"method": "r²SCAN", "program": "our DFT code", "energy_above_hull_meV_per_atom": 29, "magnetic_order": "ferromagnetic"}, "run_times": {"this_property": ["Our DFT code, r²SCAN single point with Bader charges (16 atoms, 384 k-points, spin-polarised): 36 s on 16 vCPUs (AMD EPYC)."]}}